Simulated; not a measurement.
{"formula": "NaIO2F2", "space_group": "Cmcm", "property": "lattice thermal conductivity", "of": {"temperature_K": 600}, "method": {"name": "the phonons' Boltzmann equation with three-phonon, four-phonon and isotope scattering, and wave-like tunnelling between branches, on forces from r²SCAN", "program": "The DFT code, phono3py 4.13 and FourPhonon 1.3, with our own scripts for the force constants", "known_error": "In our tests near 300 K, some in PBEsol, crystals that were too anharmonic for this method or had imaginary modes came out at 0.3 to 4 times the measured value."}, "notes": ["Wavevectors q are in the reciprocal axes of the conventional cell.", "The values leave out spin–orbit coupling.", "The remaining notes are on the crystal's structure and ground state.", "The gap of a halide in r²SCAN is typically 25 to 35% too narrow, by our tests."], "caution": "Some of these results are doubtful; see the notes after them.", "values": {"conductivity_W_per_m_K": null}, "structure": {"cell": {"a": 6.965, "b": 7.29, "c": 7.343}, "sites": [["Na", "4a", 0, 0, 0], ["I", "4c", 0, 0.464, 0.25], ["O", "8f", 0, 0.3112, 0.0606], ["F", "8g", 0.2073, 0.9642, 0.25]], "relaxed_in": "r²SCAN", "starting_structure": "a measured one from the Crystallography Open Database"}, "ground_state": {"method": "r²SCAN", "program": "dft", "energy_above_hull_meV_per_atom": 0, "magnetic_order": "none"}, "notes_on_the_results": {"notes": ["The conductivity isn't settled, since at 600 K the calculated widths of its phonons are on average 19.5% of their frequencies, counting none as over 100%, and we trust this perturbation theory only up to 8%. Without four-phonon scattering, whose calculated rates are unsure once they are so high, the mean width would be 9.7%. The fitted force constants give no imaginary phonon.", "The solution itself came to 0.92 W/(m K), as a mean over directions. That and the figures below may be far off, and count as no values. In our tests, crystals that were too anharmonic mostly came out at 0.4 to 0.9 times their measured conductivities, but CuI at 4 times. The force constants were fitted to the forces in 118 randomly displaced supercells, with Born charges found by perturbation theory with r²SCAN.", "By direction, the solution came to 1.08 W/(m K) along a, 0.62 along b and 1.06 along c.", "The heat capacity is 2.51 MJ/(m³ K). In displacements as large as classical thermal motion's, the cubic forces are 24% of the harmonic ones. The strongest bonds set that figure, which says little of a loosely held atom. Over all the modes, most of which carry little heat, the phonons' widths are on average 19.5% of their frequencies, and would be 9.7% without four-phonon scattering. Four-phonon collisions make 46% of the scattering of those that carry the heat.", "Half of the heat is carried by phonons below 49 cm⁻¹, and nine tenths below 390, in a spectrum that reaches 884 and whose widest gap runs from 543 to 809. Half is carried by free paths of over 1.8 nm, in modes that hold 2.3% of the heat capacity. Half is carried by phonons that are faster than 2.0 km/s, and half by those that live longer than 0.91 ps. These medians follow whichever modes still carry the heat, so more scattering can raise them.", "By frequency, in steps of 50 cm⁻¹ from zero, the shares of the heat are 51, 24, 4, 5, 2, 2, 0, 2, 3 and 4%, with 3% above 500. By branch, counted from the lowest at each wavevector, the first 6 carry 23, 21, 16, 4, 3 and 2%, and the other 30 together 32%.", "These are the 8 modes with the largest shares of the heat on this mesh of 686 wavevectors, each with its number of equivalent wavevectors, its frequency, speed and lifetime, and their joint share: branch 3 at q = (0, 0, 1/7), ×2, 27 cm⁻¹, 4.1 km/s, 7.2 ps, 2.9%; branch 3 at q = (0, 1/7, 1/7), ×4, 34 cm⁻¹, 3.6 km/s, 3.2 ps, 1.8%; branch 3 at q = (1/7, 1/7, 0), ×4, 30 cm⁻¹, 4.0 km/s, 2.5 ps, 1.7%; branch 3 at q = (0, 1/7, 0), ×2, 25 cm⁻¹, 3.8 km/s, 4.3 ps, 1.5%; branch 1 at q = (0, 0, 1/7), ×2, 12 cm⁻¹, 2.0 km/s, 15 ps, 1.5%; branch 2 at q = (1/7, 0, 1/7), ×4, 23 cm⁻¹, 2.3 km/s, 5.8 ps, 1.3%; branch 2 at q = (0, 1/7, 1/7), ×4, 23 cm⁻¹, 2.5 km/s, 4.8 ps, 1.3%; branch 2 at q = (1/7, 1/7, 1/7), ×8, 29 cm⁻¹, 2.4 km/s, 2.7 ps, 1.2%. The modes nearest Γ also stand for the longer waves that the mesh misses, so their shares, and those of the lowest frequencies, depend on the mesh. The four-phonon rates are sampled at random, so the lifetime and share of a mode that is scattered mostly that way can be far off.", "It would be 87% higher without four-phonon scattering, the same with one isotope of each element, and 1% lower by relaxation times, which treat every collision as resisting the flow. Tunnelling between modes gives 48% of it, or 0.44 W/(m K), which is left out of the shares of the heat above. Our own correction for the longest sound waves, which phono3py's mesh samples poorly, gives 5% of the conductivity. In grains of 100 nm, whose walls scatter every phonon, it is 0.89 W/(m K), or 97% as much. That includes 0.44 W/(m K) of tunnelling, which was calculated again with the walls' scattering added to the modes' widths. Of the heat in those grains, tunnelling aside, half is carried below 52 cm⁻¹ and nine tenths below 403, and the lowest three branches carry 57%. With tunnelling, the conductivity within such a grain is 1.06 W/(m K) along a, 0.60 along b and 1.02 along c. Tunnelling isn't calculated again for the mean values without four-phonon scattering and with one isotope of each element, but is held at 0.44 W/(m K).", "By the fitted force constants, the lowest optical mode at Γ is 42 cm⁻¹, with 69% of its kinetic energy on F and 29% on O; and the lowest mode of the waves that double the cell, at the zone-boundary point q = (1, 0, 0), is 27 cm⁻¹, moving the atoms mostly along a, with 59% of its kinetic energy on I and 27% on F. Under 40 cm⁻¹ the fit can be off by tens of cm⁻¹, and can hide a weak instability. A mode can be low because its atoms are heavy, so these shares needn't show which atom is held most loosely.", "At 600 K its phonons are strongly damped. Heat then also shifts their frequencies, which is left out, and can change the value by a third or more.", "A separate calculation of its harmonic spectrum, by frozen waves, found no imaginary mode at its own wavevectors."]}, "run_times": {"this_property": ["Drawing of randomly displaced supercells: 1 s on 4 vCPUs (Intel Xeon).", "r²SCAN single point, 56 runs: from 11 s (36 atoms, 6 k-points) to 29 s (48 atoms, 6 k-points) on 4 vCPUs (AMD EPYC), summing to 17 min.", "r²SCAN single point, 66 runs: from 7 s (48 atoms, 2×2×2 k-mesh) to 17 s (60 atoms, 2×2×2 k-mesh) on 16 vCPUs (AMD EPYC), summing to 13 min.", "r²SCAN DFPT permittivity and Born charges with their ground state (12 atoms, 75 k-points, further k-points of its own for the field's response): 9 s on 16 vCPUs (AMD EPYC).", "phono3py and FourPhonon, phonon Boltzmann transport with three-phonon scattering and randomly sampled four-phonon processes, after a fit of force constants to given forces (12 atoms, 686 three-phonon q-points): 4.0 min on 16 vCPUs (AMD EPYC).", "Together these used 5.6 vCPU-hours."]}}